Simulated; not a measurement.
{"formula": "SbP4O12", "space_group": "C2/c", "property": "plasma frequency and Fermi velocity", "method": {"name": "r²SCAN", "program": "The DFT code and BoltzTraP2 26.3.1", "known_error": "In our tests on 28 metals, its plasma frequencies missed the measured ones by 13% in the median and were mostly too high, most of all in the magnets Fe and FeSn, at 1.7 and 2.6 times the measured."}, "notes": ["BoltzTraP2 interpolated the bands from 15548 irreducible k-points. The sums over the Fermi surface are at 300 K, without spin–orbit coupling. The plasma frequency is Drude's, unscreened. All electrons are taken to have one mean free path λ, which isn't calculated. Correlations that make electrons heavier are left out."], "caution": "Some of these results are doubtful; see the notes after them.", "structure": {"cell": {"a": 11.973, "b": 8.571, "c": 10.128, "beta": 118.96}, "sites": [["Sb", "4c", 0.25, 0.25, 0], ["P", "8f", 0.016, 0.2303, 0.4778], ["P", "8f", 0.1845, -0.0016, 0.6986], ["O", "8f", 0.041, 0.3696, 0.4163], ["O", "8f", 0.0539, 0.2316, 0.9289], ["O", "8f", 0.0593, 0.0984, 0.153], ["O", "8f", 0.1468, 0.1359, 0.5814], ["O", "8f", 0.2181, 0.3987, 0.8172], ["O", "8f", 0.2315, 0.0598, 0.8555]], "relaxed_in": "r²SCAN", "starting_structure": "a calculated one from the Materials Project"}, "values": {"plasma_frequency_eV": 1.37, "rms_fermi_velocity_1e5_m_per_s": 2.43, "resistivity_times_mean_free_path_1e-16_ohm_m2": 74.1, "lowest_plasma_frequency_eV": 0.24, "highest_plasma_frequency_eV": 1.88, "resistivity_times_mean_free_path_along_best_axis_1e-16_ohm_m2": 42.6, "resistivity_times_mean_free_path_along_worst_axis_1e-16_ohm_m2": null}, "ground_state": {"method": "r²SCAN", "program": "dft", "energy_above_hull_meV_per_atom": 78, "magnetic_order": "none"}, "notes_on_the_results": {"notes": ["The plasma frequency is 1.88 eV along c, 1.42 along b and 0.24 normal to the bc plane, with a root mean square of 1.37. On their own k-mesh, these sums have 0.16 states per eV and atom at the Fermi level.", "The resistivity times λ is 42.6 × 10⁻¹⁶ Ω m² along c, 61.5 along b and 1400 normal to the bc plane, with a harmonic mean of 74.1. A product of over 999 isn't given as a value, since it is only rough, and the k-mesh's noise can make it far too low.", "In this method it has few carriers, whose number rests on a slight overlap of the bands, so these figures are only rough.", "The remaining notes are on the crystal's structure and ground state.", "Another structure of this formula, one from the Materials Project in space group C2/c too but with its atoms arranged differently, lies 36 meV per atom below the crystal.", "The ground state's bands, in r²SCAN, touch or overlap only slightly, and that functional can close a real gap."]}, "run_times": {"this_property": ["r²SCAN single point with band energies, 32 runs (34 atoms, 120 k-points): from 35 s (bands at 55 k-points) to 4.0 min (bands at 1,209 k-points) on 16 vCPUs (Intel Xeon), summing to 79 min.", "BoltzTraP2, band interpolation and Boltzmann transport, 5 runs (34 atoms, 2 bands): from 2 s (55 irreducible k-points) to 29 s (2,613 irreducible k-points) on 4 vCPUs (AMD EPYC), summing to 39 s.", "BoltzTraP2, band interpolation and Boltzmann transport, 2 runs (34 atoms, 2 bands): 2.3 min (7,254 irreducible k-points) and 12 min (15,548 irreducible k-points) on 32 vCPUs.", "Together these used 29 vCPU-hours."]}}